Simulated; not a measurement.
{"formula": "PbTe", "space_group": "Fm-3m", "property": "sound speeds, the Debye temperature, and rough estimates of the thermal conductivity", "method": {"name": "Christoffel's equation for sound, starting from the crystal as relaxed in revTPSS", "program": "VASP 6.6.1", "run_in": "revTPSS", "by_quantity": ["Debye temperature, longitudinal speed of sound, transverse speed of sound: revTPSS, from the elastic constants"], "in_general": "The elastic constants, from strained cells in the ground state's own method, give the speeds and the Debye temperature. Cahill's model gives the conductivity of a glass, and Slack's formula a rough one for the crystal, with no scattering calculated and the anharmonicity guessed from Poisson's ratio. In our test on 51 measured crystals, with r²SCAN's elastic constants, Slack's was typically off by a factor of 2.6, either way. The ground state's own program gives the stresses. Our own scripts fit the elastic constants to them, and apply the published formulas."}, "structure": {"cell": {"a": 6.5}, "sites": [["Pb", "4a", 0, 0, 0], ["Te", "4b", 0.5, 0.5, 0.5]], "relaxed_in": "revTPSS", "starting_structure": "a measured one from the Crystallography Open Database"}, "values": {"longitudinal_sound_speed_of_a_polycrystal_in_km/s": 3.04, "shear_sound_speed_of_a_polycrystal_in_km/s": 1.76, "Debye_mean_of_the_sound_speeds_in_km/s": 1.83, "highest_sound_speed_in_any_direction_in_km/s": 3.81, "lowest_sound_speed_in_any_direction_in_km/s": 1.28, "acoustic_impedance_of_a_polycrystal_in_MRayl": 24.6, "Debye_temperature_from_the_elastic_constants_in_K": 168, "least_lattice_thermal_conductivity_at_300_K_by_Cahill's_model_in_W/(m_K)": 0.34, "lattice_thermal_conductivity_at_300_K_by_Slack's_formula_in_W/(m_K)": 7.8}, "notes_on_the_results": {"notes": ["Sound, from the elastic constants by VASP's revTPSS: in a polycrystal 3.04 km/s lengthwise and 1.76 in shear, from a bulk modulus of 41.3 GPa, a shear modulus of 25.0 GPa and a density of 8.10 g/cm³. Its acoustic impedance is 24.6 MRayl.", "The three waves' speeds in km/s are 3.81, 1.28 and 1.28 along a. Over all directions they range from 1.28 to 3.81.", "Debye temperature: 168 K, from a mean speed of 1.83 km/s, which is over the single crystal's directions and weights the slowest waves most.", "Cahill's model gives 0.34 W/(m K) at 300 K for the conductivity that its lattice would have as a glass, which is roughly the least that it could have.", "Slack's formula gives 7.8 W/(m K) at 300 K, for 2 atoms in the primitive cell and a Grüneisen parameter of 1.49, which is only guessed from Poisson's ratio, 0.25. No scattering of phonons was calculated."]}, "run_times": {"this_calculation": ["The learned potential PET-OMat, finite-difference Hessian to precondition DFT's relaxation, 2 runs (2 atoms): 1 s each on 4 vCPUs (AMD EPYC).", "VASP, revTPSS relaxation in a fixed cell for the elastic constants, 2 runs (2 atoms, 7×7×7 k-mesh, 1 step): 34 to 39 s each on 4 vCPUs (Intel Xeon).", "Together these used 5.0 vCPU-minutes."]}}